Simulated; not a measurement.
{"series": "S on P in AlP", "what_changes": "the dopant's concentration, and with it the shape of its ordered array", "about": "These values are gathered from the members' own records, and the series may have further members that aren't given here. A pair of members is compared in the methods that have both. The methods disagree on it if two put it in opposite orders, each by more than any stated margin, and it's otherwise too close to tell if one is within that margin. Signs are counted likewise. A percentage is null where the mean size is within the margin. Agreement between methods doesn't show that they're right.", "quantities": [{"quantity": "free electrons for each dopant, with holes negative", "methods_and_checks": ["Plane-wave PAW calculations in VASP 6.6.1 (our patched build) of ordered supercells with the undoped lattice, on r²SCAN's structures (with rVV10 in a layered host), with no spin–orbit coupling. Our own script unfolds their bands onto the host's."], "members": [{"member": "1.56% of the P sites (3.8×10²⁰ cm⁻³)", "HSE06": 1.0, "r²SCAN": 1.0, "TASK": 1.0, "LAK": 1.0}, {"member": "3.12% of the P sites (7.6×10²⁰ cm⁻³)", "HSE06": 1.0, "r²SCAN": 1.0, "TASK": 1.0, "LAK": 1.0}, {"member": "6.25% of the P sites (1.5×10²¹ cm⁻³)", "HSE06": 1.0, "r²SCAN": 1.0, "TASK": 1.0, "LAK": 1.0}], "agreement": {"margin": 0.15, "all methods": {"on_each_member's_sign": {"agree": 3, "disagree": 0}, "on_each_pair's_order": {"agree": 0, "disagree": 0, "too_close_to_tell": 3}}, "r²SCAN against HSE06": {"on_each_member's_sign": {"agree": 3, "disagree": 0}, "on_each_pair's_order": {"agree": 0, "disagree": 0, "too_close_to_tell": 3}, "mean_difference": 0.0, "mean_absolute_difference_as_percent_of_the_mean_size": 0.0, "mean_absolute_difference_in_changes_between_members_as_percent_of_their_mean_size": null}, "TASK against HSE06": {"on_each_member's_sign": {"agree": 3, "disagree": 0}, "on_each_pair's_order": {"agree": 0, "disagree": 0, "too_close_to_tell": 3}, "mean_difference": 0.0, "mean_absolute_difference_as_percent_of_the_mean_size": 0.0, "mean_absolute_difference_in_changes_between_members_as_percent_of_their_mean_size": null}, "LAK against HSE06": {"on_each_member's_sign": {"agree": 3, "disagree": 0}, "on_each_pair's_order": {"agree": 0, "disagree": 0, "too_close_to_tell": 3}, "mean_difference": 0.0, "mean_absolute_difference_as_percent_of_the_mean_size": 0.0, "mean_absolute_difference_in_changes_between_members_as_percent_of_their_mean_size": null}}}, {"quantity": "the change in the gap between the host's band edges, at the undoped lattice, in eV", "methods_and_checks": ["Plane-wave PAW calculations in VASP 6.6.1 (our patched build) of ordered supercells with the undoped lattice, on r²SCAN's structures (with rVV10 in a layered host), with no spin–orbit coupling. Our own script unfolds their bands onto the host's. None of these functionals has the carriers' dynamical screening, which narrows a real doped crystal's gap, and only the hybrid has part of their exchange. The gap's narrowing by carriers missed our check: for Si in β-Ga₂O₃ and Zn in GaAs, HSE06 gave only about 12% of that inferred from measurements, and the meta-GGAs about 5%. For 11 isovalent dopants in tetrahedral hosts and In₂O₃, HSE06's change of gap, with the lattice free, always had the measured sign, and a median error of 0.02 eV, or 18% (15 to 34% in the meta-GGAs). It missed our check on the differences between one host's dopants. The array's shape matters. For 147 dopants in two shapes of cell, scaled to one concentration, r²SCAN's change of gap differed by a median of 0.012 eV (28% of it), and for one in ten by over 0.04 eV, or more than its own size. The edges are the host's own, at Γ and at X, and each is the mean of any states that the dopant splits, at one k-point of the cell. Its own states, a split-off one or another valley may lie further into the gap."], "members": [{"member": "1.56% of the P sites (3.8×10²⁰ cm⁻³)", "HSE06": -0.022, "r²SCAN": -0.006, "TASK": -0.024, "LAK": -0.006}, {"member": "3.12% of the P sites (7.6×10²⁰ cm⁻³)", "HSE06": -0.006, "r²SCAN": 0.015, "TASK": -0.014, "LAK": 0.018}, {"member": "6.25% of the P sites (1.5×10²¹ cm⁻³)", "HSE06": 0.004, "r²SCAN": 0.047, "TASK": -0.007, "LAK": 0.05}], "agreement": {"margin": 0.01, "all methods": {"on_each_member's_sign": {"agree": 0, "disagree": 1, "too_close_to_tell": 2}, "on_each_pair's_order": {"agree": 1, "disagree": 0, "too_close_to_tell": 2}}, "r²SCAN against HSE06": {"on_each_member's_sign": {"agree": 0, "disagree": 0, "too_close_to_tell": 3}, "on_each_pair's_order": {"agree": 2, "disagree": 0, "too_close_to_tell": 1}, "mean_difference": 0.0267, "mean_absolute_difference_as_percent_of_the_mean_size": 250.0, "mean_absolute_difference_in_changes_between_members_as_percent_of_their_mean_size": 103.8}, "TASK against HSE06": {"on_each_member's_sign": {"agree": 1, "disagree": 0, "too_close_to_tell": 2}, "on_each_pair's_order": {"agree": 1, "disagree": 0, "too_close_to_tell": 2}, "mean_difference": -0.007, "mean_absolute_difference_as_percent_of_the_mean_size": 65.6, "mean_absolute_difference_in_changes_between_members_as_percent_of_their_mean_size": 34.6}, "LAK against HSE06": {"on_each_member's_sign": {"agree": 0, "disagree": 0, "too_close_to_tell": 3}, "on_each_pair's_order": {"agree": 2, "disagree": 0, "too_close_to_tell": 1}, "mean_difference": 0.0287, "mean_absolute_difference_as_percent_of_the_mean_size": 268.7, "mean_absolute_difference_in_changes_between_members_as_percent_of_their_mean_size": 115.4}}}, {"quantity": "the change in the gap once the lattice is free, in eV", "methods_and_checks": ["Plane-wave PAW calculations in VASP 6.6.1 (our patched build) of ordered supercells with the undoped lattice, on r²SCAN's structures (with rVV10 in a layered host), with no spin–orbit coupling. Our own script unfolds their bands onto the host's. None of these functionals has the carriers' dynamical screening, which narrows a real doped crystal's gap, and only the hybrid has part of their exchange. The gap's narrowing by carriers missed our check: for Si in β-Ga₂O₃ and Zn in GaAs, HSE06 gave only about 12% of that inferred from measurements, and the meta-GGAs about 5%. For 11 isovalent dopants in tetrahedral hosts and In₂O₃, HSE06's change of gap, with the lattice free, always had the measured sign, and a median error of 0.02 eV, or 18% (15 to 34% in the meta-GGAs). It missed our check on the differences between one host's dopants. The array's shape matters. For 147 dopants in two shapes of cell, scaled to one concentration, r²SCAN's change of gap differed by a median of 0.012 eV (28% of it), and for one in ten by over 0.04 eV, or more than its own size. The edges are the host's own, at Γ and at X, and each is the mean of any states that the dopant splits, at one k-point of the cell. Its own states, a split-off one or another valley may lie further into the gap. To that is added the undoped host's change of gap, in r²SCAN, under the strain that would free the doped cell."], "members": [{"member": "1.56% of the P sites (3.8×10²⁰ cm⁻³)", "HSE06": -0.025, "r²SCAN": -0.009, "TASK": -0.026, "LAK": -0.009}, {"member": "3.12% of the P sites (7.6×10²⁰ cm⁻³)", "HSE06": -0.011, "r²SCAN": 0.01, "TASK": -0.02, "LAK": 0.012}, {"member": "6.25% of the P sites (1.5×10²¹ cm⁻³)", "HSE06": -0.007, "r²SCAN": 0.036, "TASK": -0.017, "LAK": 0.04}], "agreement": {"margin": 0.01, "all methods": {"on_each_member's_sign": {"agree": 0, "disagree": 2, "too_close_to_tell": 1}, "on_each_pair's_order": {"agree": 0, "disagree": 0, "too_close_to_tell": 3}}, "r²SCAN against HSE06": {"on_each_member's_sign": {"agree": 0, "disagree": 0, "too_close_to_tell": 3}, "on_each_pair's_order": {"agree": 2, "disagree": 0, "too_close_to_tell": 1}, "mean_difference": 0.0267, "mean_absolute_difference_as_percent_of_the_mean_size": 186.0, "mean_absolute_difference_in_changes_between_members_as_percent_of_their_mean_size": 150.0}, "TASK against HSE06": {"on_each_member's_sign": {"agree": 2, "disagree": 0, "too_close_to_tell": 1}, "on_each_pair's_order": {"agree": 0, "disagree": 0, "too_close_to_tell": 3}, "mean_difference": -0.00667, "mean_absolute_difference_as_percent_of_the_mean_size": 46.5, "mean_absolute_difference_in_changes_between_members_as_percent_of_their_mean_size": 50.0}, "LAK against HSE06": {"on_each_member's_sign": {"agree": 0, "disagree": 1, "too_close_to_tell": 2}, "on_each_pair's_order": {"agree": 2, "disagree": 0, "too_close_to_tell": 1}, "mean_difference": 0.0287, "mean_absolute_difference_as_percent_of_the_mean_size": 200.0, "mean_absolute_difference_in_changes_between_members_as_percent_of_their_mean_size": 172.2}}}, {"quantity": "the Fermi level's depth into the conduction band, in eV", "methods_and_checks": ["Plane-wave PAW calculations in VASP 6.6.1 (our patched build) of ordered supercells with the undoped lattice, on r²SCAN's structures (with rVV10 in a layered host), with no spin–orbit coupling. Our own script unfolds their bands onto the host's. The rise of the absorption edge, or of the Fermi level over the valence edge, missed our check: for 10 donors in oxides and GaN, HSE06's was always above the measured one, by a median of 0.24 eV, or 82%, and the meta-GGAs' by 0.23 to 0.29 eV. It had the right order in 39 of the 41 pairs of one lab's samples that differ by over 0.05 eV. Between two shapes of cell, for 120 donors and acceptors in r²SCAN, the dopant's effect on the Fermi level differed by a median of 0.006 eV (2% of its depth), and for one in ten by over 0.04 eV (9%). Its effect on the mass differed by under 4% of the mass for nine in ten."], "members": [{"member": "1.56% of the P sites (3.8×10²⁰ cm⁻³)", "HSE06": 0.237, "r²SCAN": 0.228, "TASK": 0.239, "LAK": 0.206}, {"member": "3.12% of the P sites (7.6×10²⁰ cm⁻³)", "HSE06": 0.352, "r²SCAN": 0.34, "TASK": 0.36, "LAK": 0.311}, {"member": "6.25% of the P sites (1.5×10²¹ cm⁻³)", "HSE06": 0.53, "r²SCAN": 0.507, "TASK": 0.549, "LAK": 0.465}], "agreement": {"margin": 0.03, "all methods": {"on_each_member's_sign": {"agree": 3, "disagree": 0}, "on_each_pair's_order": {"agree": 3, "disagree": 0}}, "r²SCAN against HSE06": {"on_each_member's_sign": {"agree": 3, "disagree": 0}, "on_each_pair's_order": {"agree": 3, "disagree": 0}, "mean_difference": -0.0147, "mean_absolute_difference_as_percent_of_the_mean_size": 3.9, "mean_absolute_difference_in_changes_between_members_as_percent_of_their_mean_size": 4.8}, "TASK against HSE06": {"on_each_member's_sign": {"agree": 3, "disagree": 0}, "on_each_pair's_order": {"agree": 3, "disagree": 0}, "mean_difference": 0.00967, "mean_absolute_difference_as_percent_of_the_mean_size": 2.6, "mean_absolute_difference_in_changes_between_members_as_percent_of_their_mean_size": 5.8}, "LAK against HSE06": {"on_each_member's_sign": {"agree": 3, "disagree": 0}, "on_each_pair's_order": {"agree": 3, "disagree": 0}, "mean_difference": -0.0457, "mean_absolute_difference_as_percent_of_the_mean_size": 12.2, "mean_absolute_difference_in_changes_between_members_as_percent_of_their_mean_size": 11.6}}}, {"quantity": "the electrons' optical mass, in free electron masses", "methods_and_checks": ["Plane-wave PAW calculations in VASP 6.6.1 (our patched build) of ordered supercells with the undoped lattice, on r²SCAN's structures (with rVV10 in a layered host), with no spin–orbit coupling. Our own script unfolds their bands onto the host's. The masses missed our check against measured plasma energies: for 10 pairs of host and dopant, HSE06's median error was 32%, and the meta-GGAs' 19 to 34%. In HSE06, Mo in In₂O₃ got no mass, and counts as a miss. P in Ge was within 1%, Sn in In₂O₃ about 10% too light, C in GaAs 45% too heavy, and Nb in SrTiO₃ 65% too light. Two labs' masses for Al in ZnO themselves differ by a factor of 1.8. Between two shapes of cell, for 120 donors and acceptors in r²SCAN, the dopant's effect on the Fermi level differed by a median of 0.006 eV (2% of its depth), and for one in ten by over 0.04 eV (9%). Its effect on the mass differed by under 4% of the mass for nine in ten."], "members": [{"member": "1.56% of the P sites (3.8×10²⁰ cm⁻³)", "HSE06": 0.369, "r²SCAN": 0.385, "TASK": 0.37, "LAK": 0.417}, {"member": "3.12% of the P sites (7.6×10²⁰ cm⁻³)", "HSE06": 0.402, "r²SCAN": 0.422, "TASK": 0.4, "LAK": 0.451}, {"member": "6.25% of the P sites (1.5×10²¹ cm⁻³)", "HSE06": 0.432, "r²SCAN": 0.454, "TASK": 0.424, "LAK": 0.48}], "agreement": {"margin": 0.03, "all methods": {"on_each_member's_sign": {"agree": 3, "disagree": 0}, "on_each_pair's_order": {"agree": 1, "disagree": 0, "too_close_to_tell": 2}}, "r²SCAN against HSE06": {"on_each_member's_sign": {"agree": 3, "disagree": 0}, "on_each_pair's_order": {"agree": 2, "disagree": 0, "too_close_to_tell": 1}, "mean_difference": 0.0193, "mean_absolute_difference_as_percent_of_the_mean_size": 4.8, "mean_absolute_difference_in_changes_between_members_as_percent_of_their_mean_size": 9.5}, "TASK against HSE06": {"on_each_member's_sign": {"agree": 3, "disagree": 0}, "on_each_pair's_order": {"agree": 1, "disagree": 0, "too_close_to_tell": 2}, "mean_difference": -0.003, "mean_absolute_difference_as_percent_of_the_mean_size": 0.9, "mean_absolute_difference_in_changes_between_members_as_percent_of_their_mean_size": 14.3}, "LAK against HSE06": {"on_each_member's_sign": {"agree": 3, "disagree": 0}, "on_each_pair's_order": {"agree": 2, "disagree": 0, "too_close_to_tell": 1}, "mean_difference": 0.0483, "mean_absolute_difference_as_percent_of_the_mean_size": 12.1, "mean_absolute_difference_in_changes_between_members_as_percent_of_their_mean_size": 1.6}}}, {"quantity": "the electrons' optical mass over that of the undoped host's rigid bands with as many, less one, in %", "methods_and_checks": ["Plane-wave PAW calculations in VASP 6.6.1 (our patched build) of ordered supercells with the undoped lattice, on r²SCAN's structures (with rVV10 in a layered host), with no spin–orbit coupling. Our own script unfolds their bands onto the host's. Between two shapes of cell, for 120 donors and acceptors in r²SCAN, the dopant's effect on the Fermi level differed by a median of 0.006 eV (2% of its depth), and for one in ten by over 0.04 eV (9%). Its effect on the mass differed by under 4% of the mass for nine in ten."], "members": [{"member": "1.56% of the P sites (3.8×10²⁰ cm⁻³)", "HSE06": -1.0, "r²SCAN": 0.0, "TASK": -1.0, "LAK": 0.0}, {"member": "3.12% of the P sites (7.6×10²⁰ cm⁻³)", "HSE06": -1.0, "r²SCAN": 0.0, "TASK": -1.0, "LAK": 0.0}, {"member": "6.25% of the P sites (1.5×10²¹ cm⁻³)", "HSE06": -3.0, "r²SCAN": -1.0, "TASK": -3.0, "LAK": -1.0}], "agreement": {"margin": 8.0, "all methods": {"on_each_member's_sign": {"agree": 0, "disagree": 0, "too_close_to_tell": 3}, "on_each_pair's_order": {"agree": 0, "disagree": 0, "too_close_to_tell": 3}}, "r²SCAN against HSE06": {"on_each_member's_sign": {"agree": 0, "disagree": 0, "too_close_to_tell": 3}, "on_each_pair's_order": {"agree": 0, "disagree": 0, "too_close_to_tell": 3}, "mean_difference": 1.33, "mean_absolute_difference_as_percent_of_the_mean_size": null, "mean_absolute_difference_in_changes_between_members_as_percent_of_their_mean_size": null}, "TASK against HSE06": {"on_each_member's_sign": {"agree": 0, "disagree": 0, "too_close_to_tell": 3}, "on_each_pair's_order": {"agree": 0, "disagree": 0, "too_close_to_tell": 3}, "mean_difference": 0.0, "mean_absolute_difference_as_percent_of_the_mean_size": null, "mean_absolute_difference_in_changes_between_members_as_percent_of_their_mean_size": null}, "LAK against HSE06": {"on_each_member's_sign": {"agree": 0, "disagree": 0, "too_close_to_tell": 3}, "on_each_pair's_order": {"agree": 0, "disagree": 0, "too_close_to_tell": 3}, "mean_difference": 1.33, "mean_absolute_difference_as_percent_of_the_mean_size": null, "mean_absolute_difference_in_changes_between_members_as_percent_of_their_mean_size": null}}}, {"quantity": "the lattice's mean linear strain over the dopants' density, in Å³", "methods_and_checks": ["r²SCAN in VASP 6.6.1 (our patched build): the stress of an ordered supercell, relaxed at the undoped lattice, over the host's stiffness. Against measured lattices, for 17 dopants in Si, Ge, diamond, GaAs, GaSb and two oxides, the median error in the strain over the dopants' density was 0.25 Å³, or 9%, with every sign right, which passed our check. In those oxides, Nb's in SrTiO₃ was 1% too large, and Sn's in In₂O₃ 37% too small. It has no layered host."], "members": [{"member": "1.56% of the P sites (3.8×10²⁰ cm⁻³)", "r²SCAN": -1.38}, {"member": "3.12% of the P sites (7.6×10²⁰ cm⁻³)", "r²SCAN": -1.34}, {"member": "6.25% of the P sites (1.5×10²¹ cm⁻³)", "r²SCAN": -1.3}]}]}